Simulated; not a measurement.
{"material": "amorphous Zr₂₉Y₂₇Cu₂₂Ti₂₂", "family": "amorphous metals", "design": {"base": "Cu", "second": "Ti", "second_percent": 22, "third": "Y", "third_percent": 27, "fourth": "Zr", "fourth_percent": 29}, "nominal_atomic_percent": {"Cu": 22.0, "Ti": 22.0, "Y": 27.0, "Zr": 29.0}, "method": "The learned potential PET-MAD-S 1.6 cooled 6 melts of about 100 atoms (starting temperature 1700 to 2000 K) at 13 to 16 K/ps, with its pressure corrected to DFT's, to 45% of their starting temperature, and then to 300 K in a few ps. r²SCAN then relaxed each glass's atoms and volume at 0 K. So fast a quench leaves more disorder than a real glass has, and the composition may really crystallise or unmix. VASP then calculated the cells in r²SCAN at one k-point, without spin. A cell counts as relaxed if no force is over 0.15 eV/Å. A learned potential proposes how the ions follow a strain, and directions in which it slides are pinned. That can leave one cell's modulus a fifth too high. The moduli are Voigt's averages, an upper bound. Neighbours are counted within the mean of their solid-angle shells, and their means are over the atoms. The mean bond length averages each kind of bond's median. In the list of neighbours alone, the pairs of Y with any metal are instead counted up to the first minimum in each pair's radial distribution function, pooled over our metallic glasses: 3.88 Å for Cu–Y, 4.08 Å for Ti–Y, 4.48 Å for Y–Y and 4.28 Å for Y–Zr. Those minima are broad, and cutoffs that were 0.1 Å shorter would lower the count around Y by 2%. The longest of those pairs needn't touch. The solid-angle shells leave out a large atom's furthest neighbours, so the mean coordination number is under this list's average of 12.7, and the mean bond length is shorter than it would be over this list's pairs. Counts up to those minima weren't in the check against measurements. The formation energy is from the elements' crystals and molecules, whose runs had their own cutoff and k-meshes, with no correction.", "check_against_measurements": {"summary": "Against measurements on amorphous metals, this method's mean error, and its root-mean-square error in a change, were: density 3% high and 9% (31 cases); Young's modulus 9% low and 17% (58 cases, and 2 with no value). Over amorphous materials of all sorts, they were 1% high and 2% for 50 bond lengths, and 1% high and 13% for 53 coordination numbers. No formation energy or thermal conductivity was compared. Magnetisations were compared almost only for alloys rich in Fe, Co and Ni. The spins start parallel, so a dilute alloy can keep a moment here and really be no ferromagnet, as Co₄₅Y₅₅ did, with 0.12 T.", "properties": {"density": {"bar": "missed, with an error in a change of 9%, against a bar of 5.5% and 80% for predicting no change", "least_change_taken_as_resolved": "10%"}, "Young's modulus": {"bar": "missed, with an error in a change of 17% (20% among films), against a bar of 11% and 81% for predicting no change", "least_change_taken_as_resolved": "22%"}}}, "density_g_per_cm3": {"mean": 5.715, "standard_error": 0.017, "cells": 6}, "youngs_modulus_gpa": null, "mean_coordination": {"mean": 12.05, "standard_error": 0.048, "cells": 6}, "mean_bond_length_angstrom": {"mean": 3.126, "standard_error": 0.005, "cells": 6}, "formation_energy_ev_per_atom": {"mean": 0.065, "standard_error": 0.004, "cells": 6}, "reuss_lower_bound_on_youngs_modulus_gpa": null, "neighbours": {"Cu": {"Cu": {"number": 1.455, "median_distance_angstrom": 2.644}, "Ti": {"number": 1.712, "median_distance_angstrom": 2.734}, "Y": {"number": 4.068, "median_distance_angstrom": 3.006}, "Zr": {"number": 2.917, "median_distance_angstrom": 2.867}}, "Ti": {"Cu": {"number": 1.712, "median_distance_angstrom": 2.734}, "Ti": {"number": 3.212, "median_distance_angstrom": 2.829}, "Y": {"number": 2.902, "median_distance_angstrom": 3.323}, "Zr": {"number": 4.053, "median_distance_angstrom": 3.036}}, "Y": {"Cu": {"number": 3.315, "median_distance_angstrom": 3.006}, "Ti": {"number": 2.364, "median_distance_angstrom": 3.323}, "Y": {"number": 5.136, "median_distance_angstrom": 3.637}, "Zr": {"number": 4.198, "median_distance_angstrom": 3.445}}, "Zr": {"Cu": {"number": 2.213, "median_distance_angstrom": 2.867}, "Ti": {"number": 3.075, "median_distance_angstrom": 3.036}, "Y": {"number": 3.908, "median_distance_angstrom": 3.445}, "Zr": {"number": 3.77, "median_distance_angstrom": 3.163}}}, "notes_on_the_results": {"why_null": "Values of youngs_modulus_gpa and reuss_lower_bound_on_youngs_modulus_gpa that aren't known to be sound are left out."}, "run_times": ["melt and quench on the learned potential PET-MAD-S 1.6 (with VASP's single points, to correct its pressure), 6 runs (99 to 101 atoms): 7,791 to 10,008 s each on 4 vCPUs (AMD EPYC).", "r²SCAN relaxation in VASP, 6 runs (99 to 101 atoms): 2,252 to 6,433 s each on 16 vCPUs (AMD EPYC, Intel Xeon).", "r²SCAN elastic constants in VASP, 6 runs (99 to 101 atoms): 3,024 to 4,623 s each on 16 vCPUs (AMD EPYC)."]}